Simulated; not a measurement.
{"formula": "MnCoB", "space_group": "Fmmm", "property": "relaxed structure and formation energy", "method": {"name": "r²SCAN", "program": "dft", "known_error": "On magnetic metals in our tests, it missed measured formation enthalpies by 0.08 eV per atom and volumes by 2% on average. Its competing phases and elements may have used any of our builds. Put on one zero, their energies agreed within 0.13 meV per atom in nine of ten, but about one magnetic run in fifty ended in another state."}, "notes": ["A learned potential took the relaxation's first steps, and DFT finished it. No distortion of lower symmetry was looked for, except any that an order of spins or orbitals brings, so the crystal may be unstable against one.", "The hull is built from a list of measured and predicted phases of these elements, in the same method. Most of those were relaxed by a learned potential and then loosely by DFT, which in a few left the potential's cell as it was.", "In our tests the cohesive energies of 22 transition metals missed by 0.4 eV per atom on average, and a compound carries its elements' errors in proportion.", "The states at the Fermi level are averaged over about 0.1 eV.", "The relaxed crystal is itself among the listed phases, one from the Materials Project.", "r²SCAN puts the magnetic metals Cr, Fe and Co too low in energy beside many of their compounds, so one that has been made can seem unstable, most of all where that element is among its competing phases. In our tests, the formation energies of CoSb, Co₂P, Zr₂Co, HfCo₂, FeGe, FeSi and Cr₃Si lay about 0.1 to 0.2 eV per atom above measured ones, but those of Pt's alloys with Cr or Fe (CrPt₃, FePt, FePt₃ and Fe₃Pt) lay about as far below.", "r²SCAN can give a metal moments that are too large, or that the real one lacks, and can choose the wrong order."], "caution": "Some of these results are doubtful; see the notes after them.", "values": {"formation_energy_eV_per_atom": -0.224, "energy_above_hull_meV_per_atom": 152, "cohesive_energy_eV_per_atom": 4.94, "band_gap_eV": 0.0, "states_at_fermi_level_per_eV_per_atom": 0.35, "unenhanced_sommerfeld_coefficient_mJ_per_K2_per_mol_of_atoms": 0.83, "density_g_per_cm3": 7.58, "volume_Å3_per_atom": 9.11, "magnetic_order": "ferrimagnetic", "kind_of_order_is_decided_in_this_method": true, "net_moment_μB_per_formula_unit": 1.88, "dimensions_of_bonding": 3, "is_polar": false, "nearest_neighbours_Å": {"B–B": 2.1, "Co–B": 2.16, "Mn–B": 2.2}, "neighbours": {"Mn": "4 B at 2.20 Å, 3 Mn (1 at 2.32 and 2 at 2.44 Å) and 8 Co (4 at 2.68, 2 at 2.69 and 2 at 2.71 Å)", "Co": "4 B at 2.16 Å, 3 Co (1 at 2.41 and 2 at 2.44 Å) and 8 Mn (4 at 2.68, 2 at 2.69 and 2 at 2.71 Å)", "B": "2 B at 2.10 Å, 4 Co at 2.16 Å and 4 Mn at 2.20 Å"}, "lowest_mixture_of_other_formulas": [{"formula": "MnB", "space_group": "Pnma", "share_of_atoms": 0.444, "formation_energy_eV_per_atom": -0.468, "structure_is_from": "the Materials Project"}, {"formula": "MnCo2", "space_group": "Cmmm", "share_of_atoms": 0.333, "formation_energy_eV_per_atom": -0.151, "structure_is_from": "our own calculations"}, {"formula": "CoB", "space_group": "Pnma", "share_of_atoms": 0.222, "formation_energy_eV_per_atom": -0.287, "structure_is_from": "the Materials Project"}], "energy_above_that_mixture_meV_per_atom": 98}, "structure": {"cell": {"a": 4.197, "b": 7.124, "c": 7.309}, "sites": [["Mn", "8h", 0, 0.163, 0], ["Co", "8i", 0, 0, 0.3352], ["B", "8f", 0.25, 0.25, 0.25]], "relaxed_in": "r²SCAN", "before_relaxation": {"source": "a calculated one from the Materials Project", "space_group": "Fmmm", "cell": {"a": 4.186, "b": 7.052, "c": 7.215}, "sites": [["Mn", "8h", 0, 0.1618, 0], ["Co", "8i", 0, 0, 0.3333], ["B", "8f", 0.25, 0.25, 0.25]]}}, "notes_on_the_results": {"notes": ["The formation energy is relative to antiferromagnetic δ-Mn (lower in r²SCAN than its usual form), ferromagnetic fcc Co (lower in r²SCAN than its usual form) and α-rhombohedral B.", "The crystal lies 152 meV per atom above another structure of this formula, one from Alexandria in space group Pmma. That structure has a formation energy of −0.376 eV per atom and 9.3 Å³ per atom, and is listed with 18 atoms in its primitive cell. On its own mesh of k-points, that structure's gap is zero in r²SCAN.", "In its magnetic order, a distortion shifts atoms by up to 0.04 Å, which is averaged out in the structure that is given."]}, "run_times": {"relaxation_and_ground_state": ["r²SCAN single point, 25 runs: from 3 s (6 atoms, 9×9×9 k-mesh, light settings) to 61 s (6 atoms, 12×12×12 k-mesh, spin-polarised) on 4 vCPUs, summing to 7.1 min.", "r²SCAN single point, 4 runs (spin-polarised, light settings): from 4 s (6 atoms, 672 k-points) to 12 s (12 atoms, 336 k-points) on 16 vCPUs, summing to 30 s.", "r²SCAN single point (12 atoms, 360 k-points, spin-polarised, light settings): 4 s on one H100 GPU.", "r²SCAN relaxation, 4 runs (spin-polarised): from 18 s (6 atoms, 9×9×9 k-mesh, 8 steps) to 30 s (12 atoms, 360 k-points, 8 steps) on 4 vCPUs, summing to 99 s.", "r²SCAN single point, 6 runs (spin-polarised, light settings): from 66 s (6 atoms, 9×9×9 k-mesh) to 5.1 min (12 atoms, 336 k-points) on 4 vCPUs, summing to 14 min.", "r²SCAN single point, 4 runs (spin-polarised, light settings): from 71 s (6 atoms, 9×9×9 k-mesh) to 6.6 min (12 atoms, 384 k-points) on 16 vCPUs (AMD EPYC), summing to 12 min.", "r²SCAN single point, with its SCF unconverged, 2 runs (12 atoms, 384 k-points, spin-polarised, light settings): 8.3 to 12 min each on 4 vCPUs (Intel Xeon).", "r²SCAN single point with band energies (6 atoms, 12×12×12 k-mesh, bands at 621 k-points, spin-polarised): 61 s on 4 vCPUs (Intel Xeon Platinum 8488C).", "Together these used 6.3 vCPU-hours and 4 s of an H100."]}}